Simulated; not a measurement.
{"formula": "Ca2Au2Sb", "space_group": "Immm", "property": "electric field gradients and quadrupole couplings", "method": {"name": "r²SCAN+rVV10", "program": "dft", "known_error": "These runs use's own PAW data, which differ from the ground state's."}, "notes": ["The gradients are for atoms at rest. Vzz is the tensor's principal value of largest size. A coupling is the size of eQVzz/h, for the isotope's tabulated quadrupole moment Q (Stone, IAEA, INDC(NDS)-0833, 2021).", "Spin–orbit coupling is left out, which can move the gradients at and beside Au and Sb. In our tests it moved some heavy elements' by next to nothing, and Bi's in Bi₂Se₃ by over half."], "caution": "Some of these results are doubtful; see the notes after them.", "structure": {"cell": {"a": 4.387, "b": 6.654, "c": 8.323}, "sites": [["Ca", "4i", 0, 0, 0.2896], ["Au", "4g", 0, 0.2948, 0], ["Sb", "2b", 0, 0.5, 0.5]], "relaxed_in": "r²SCAN+rVV10", "starting_structure": "a calculated one from the Alexandria database"}, "values": {"sites": {"Ca": {"Vzz_1e21_V_per_m2": 1.95, "asymmetry": 0.08, "isotope": "43Ca", "quadrupole_coupling_size_MHz": 1.92, "highest_NQR_line_MHz": 0.412}, "Au": {"Vzz_1e21_V_per_m2": 35.1, "asymmetry": 0.61, "Vzz_axis": "along c", "isotope": "197Au", "quadrupole_coupling_size_MHz": 464, "highest_NQR_line_MHz": 246}, "Sb": {"Vzz_1e21_V_per_m2": -18.6, "asymmetry": 0.74, "isotope": "121Sb", "quadrupole_coupling_size_MHz": 244, "highest_NQR_line_MHz": 67.4}}}, "ground_state": {"method": "r²SCAN+rVV10", "program": "dft", "energy_above_hull_meV_per_atom": 87, "magnetic_order": "none"}, "notes_on_the_results": {"notes": ["By Löwdin's projections in the DFT code, Au's d orbitals hold 9.70 electrons, and dxy + dx²−y² − (dxz + dyz)/2 − dz² is −0.01, with z along the axis of Vzz. These counts move charge from anions to cations, so they compare only between sites with like neighbours, and to about 0.03 electron. A positive imbalance makes Vzz more positive, but uneven p orbitals, which aren't counted, often outweigh it.", "The gradient at Au is less sure than the known error says. Those of linear gold(I) were 11 to 38% too small, and those of square-planar gold(III) up to 1.9 mm/s off, most of all where the measured one is near zero.", "At Ca and Sb, a coarser mesh of k-points may change the gradient by up to a quarter, or by 0.04 × 10²¹ V/m² where it is small."]}, "run_times": {"this_property": ["r²SCAN+rVV10 single point with electric field gradients (5 atoms, 3,200 k-points): 73 s on 4 vCPUs (Intel Xeon).", "r²SCAN+rVV10 single point with electric field gradients on a coarser k-mesh as a check (5 atoms, 1,536 k-points): 22 s on 4 vCPUs (Intel Xeon).", "r²SCAN+rVV10 single point (5 atoms, 768 k-points): 60 s on 4 vCPUs (Intel Xeon).", "Together these used 10 vCPU-minutes."]}}